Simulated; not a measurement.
{"formula": "Na3PaI6Br2", "space_group": "C2/m", "property": "electric field gradients and quadrupole couplings", "method": {"name": "r²SCAN+rVV10", "program": "dft", "known_error": "In our tests on 74 crystals, 83 quadrupole couplings of various elements lay typically 10% from the measured ones, and within 25% four times in five, though small ones can be far off."}, "notes": ["The gradients are for atoms at rest. Vzz is the tensor's principal value of largest size. A coupling is the size of eQVzz/h, for the isotope's tabulated quadrupole moment Q (Stone, IAEA, INDC(NDS)-0833, 2021). A site's number counts its element's sites in the structure's order. The gradients are calculated with harder PAW data than usual, which can change the gradients at elements other than Pa by about a tenth.", "Spin–orbit coupling is left out, which can move the gradients at and beside Pa and I. In our tests it moved some heavy elements' by next to nothing, and Bi's in Bi₂Se₃ by over half.", "The remaining notes are on the crystal's structure and ground state.", "Few compounds of Pa have been made, so a missing competing phase is likelier than usual.", "Where empty 5f levels set the gap, that in r²SCAN+rVV10 can be far narrower than a hybrid functional's, and we haven't tested it against measurement.", "With spin–orbit coupling a gap in r²SCAN+rVV10 is usually too narrow, so it needn't be nearer the real one than the gap without."], "values": {"sites": {"Na1": {"Vzz_1e21_V_per_m2": -2.29, "asymmetry": 0.12, "isotope": "23Na", "quadrupole_coupling_size_MHz": 5.75, "highest_NQR_line_MHz": 2.88}, "Na2": {"Vzz_1e21_V_per_m2": -1.6, "asymmetry": 0.16, "isotope": "23Na", "quadrupole_coupling_size_MHz": 4.03, "highest_NQR_line_MHz": 2.02}, "Pa": {"Vzz_1e21_V_per_m2": 6.25, "asymmetry": 0.07, "Vzz_axis": "at 70° to its shortest bond (to I)"}, "I1": {"Vzz_1e21_V_per_m2": 13.1, "asymmetry": 0.15, "isotope": "127I", "quadrupole_coupling_size_MHz": 218, "highest_NQR_line_MHz": 65.0}, "I2": {"Vzz_1e21_V_per_m2": 14.2, "asymmetry": 0.73, "isotope": "127I", "quadrupole_coupling_size_MHz": 236, "highest_NQR_line_MHz": 65.4}, "Br": {"Vzz_1e21_V_per_m2": -6.63, "asymmetry": 0.75, "isotope": "79Br", "quadrupole_coupling_size_MHz": 49.5, "highest_NQR_line_MHz": 27.0}}}, "structure": {"cell": {"a": 15.944, "b": 8.425, "c": 7.214, "beta": 107.06}, "sites": [["Na", "2a", 0, 0, 0], ["Na", "4f", 0.25, 0.25, 0.5], ["Pa", "2d", 0, 0.5, 0.5], ["I", "4i", 0.3861, 0, 0.7578], ["I", "8j", 0.107, 0.2518, 0.7479], ["Br", "4i", 0.1607, 0, 0.2732]], "relaxed_in": "r²SCAN+rVV10", "starting_structure": "a calculated one from the Alexandria database"}, "ground_state": {"method": "r²SCAN+rVV10", "program": "dft", "energy_above_hull_meV_per_atom": 77, "magnetic_order": "none"}, "run_times": {"this_property": ["r²SCAN+rVV10 single point with electric field gradients (12 atoms, 84 k-points, 800 eV cutoff): 92 s on 16 vCPUs (Intel Xeon)."]}}